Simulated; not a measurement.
{"formula": "Ba4SbAsI2", "space_group": "P2/m", "property": "orbital make-up of the electronic states", "method": {"name": "r²SCAN+rVV10, with Löwdin's projections of the states", "program": "our DFT code", "known_error": "In our tests on 61 crystals, our DFT code and VASP agreed within 0.05 eV on a centre and 1 point on a share nine times in ten, but another choice of orbitals often changes a share by 10 to 60% of itself, and typically moves a centre by 0.1 eV, or by 0.3 for an early metal's d and 0.7 for a metal's p."}, "notes": ["Our DFT code projects the states on free atoms' orbitals, made orthogonal by Löwdin's method, and our own script averages over energy, so counts and shares are approximate.", "A shell's centre is the mean energy of the middle 80% of its filled states, over all its element's atoms, and its marks are the means around their 10% and 90% points. Its count includes its share of the bonds, so a formally empty shell has one too.", "Energies are from the valence-band top, and states are counted down to −17 eV. A shell may have gaps between its marks, so its centre is a mean and needn't be a level. Weight in a distant band can pull a mark far out, and the centre too.", "The shares of the highest filled and the lowest empty state are means over any states that are degenerate with them. Those within 0.3 eV can differ, since a flatter band nearby can outweigh that state.", "The rest of the states lies in shells that aren't named, such as most elements' outer s, or in no orbital, as between the atoms. Most metals' empty p shells aren't projected on, so their neighbours' counts and shares take in part of that weight.", "The empty d shell of Ba is projected on for the shares, and not for the counts.", "The d shell of Ba is wide enough to take in part of the neighbours' states, so its weight in the filled states can be too high.", "These states are calculated without spin–orbit coupling, which would split Ba 5p, I 5p and Sb 5p.", "The remaining notes are on the crystal's structure and ground state.", "Without spin–orbit coupling, a narrow gap in r²SCAN+rVV10 of a compound of Sb, Te, Hg or Tl can be too wide as well as too narrow."], "structure": {"cell": {"a": 8.549, "b": 4.927, "c": 8.697, "beta": 109.12}, "sites": [["Ba", "2m", 0.2721, 0, 0.7904], ["Ba", "2n", 0.2478, 0.5, 0.2139], ["Sb", "1a", 0, 0, 0], ["As", "1e", 0.5, 0.5, 0], ["I", "1f", 0, 0.5, 0.5], ["I", "1g", 0.5, 0, 0.5]], "relaxed_in": "r²SCAN+rVV10", "starting_structure": "a calculated one from the Alexandria database"}, "values": {"filled_shells": {"Ba 5p": {"electrons_per_atom": 6.0, "centre_eV": -13.21, "lower_mark_eV": -13.5, "upper_mark_eV": -13.0}, "Sb 5s": {"electrons_per_atom": 1.8, "centre_eV": -7.3, "lower_mark_eV": -7.9, "upper_mark_eV": -7.2}, "Sb 5p": {"electrons_per_atom": 5.0, "centre_eV": -0.47, "lower_mark_eV": -1.1, "upper_mark_eV": -0.2}, "As 4s": {"electrons_per_atom": 1.8, "centre_eV": -8.51, "lower_mark_eV": -9.4, "upper_mark_eV": -8.5}, "As 4p": {"electrons_per_atom": 5.0, "centre_eV": -0.55, "lower_mark_eV": -1.0, "upper_mark_eV": -0.3}, "I 5p": {"electrons_per_atom": 5.7, "centre_eV": -3.76, "lower_mark_eV": -4.2, "upper_mark_eV": -3.4}}, "shares_within_0.3_eV_of_the_valence_band_top_percent": {"Sb 5p": 43, "Ba 5d": 28, "As 4p": 26, "I 5p": 1, "the rest": 3}, "shares_within_0.3_eV_of_the_conduction_band_bottom_percent": {"Ba 5d": 93, "Sb 5p": 1, "I 5p": 1, "As 4p": 1, "the rest": 5}, "shares_of_the_highest_filled_state_percent": {"Sb 5p": 68, "Ba 5d": 26, "I 5p": 3, "the rest": 2}, "shares_of_the_lowest_empty_state_percent": {"Ba 5d": 96, "the rest": 4}}, "ground_state": {"method": "r²SCAN+rVV10", "program": "our DFT code", "energy_above_hull_meV_per_atom": 8, "magnetic_order": "none"}, "notes_on_the_results": {"notes": ["The highest energy at which Ba 5p holds most of the states is −12.80 eV, and the next band begins 4.20 eV above that."]}, "run_times": {"this_property": ["Our DFT code, r²SCAN+rVV10 single point with density of states, 2 runs (8 atoms, 45 k-points, 539-point k-mesh for the density of states): 29 to 49 s each on 16 vCPUs.", "Of these, the runs added for the analysis of the shells (methods run: r²SCAN+rVV10) used 7.7 vCPU-minutes.", "Of these, the runs added for the analysis of the band edges (methods run: r²SCAN+rVV10) used 13 vCPU-minutes.", "A calculation may also rest on runs that weren't added for it."]}}